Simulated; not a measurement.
{"material": "amorphous La₀.₅Y₀.₅O₀.₉₁N₀.₃₉ on GaN", "family": "amorphous insulators on GaN and silicon carbide", "design": {"channel": "GaN", "host": "La", "guest": "Y", "share": 0.5, "nitrogen": 0.3}, "what": "one periodic stack of amorphous La₀.₅Y₀.₅O₀.₉₁N₀.₃₉ and GaN(0001), with two interfaces", "formula": "Ga120La22Y22H18N140O45", "method": "Quenched from the melt with the learned potential PET-MAD, and partly relaxed in r²SCAN with the channel's inner planes held. The barriers use this stack's line-up, HSE06 edges for the channel, and dielectric-dependent PBE0 edges for the vibrating glass. The channel is two mirrored halves, whose backs are capped with hydrogen and face each other across a gap.", "check_against_measurements": {"summary": "Barriers for holes were compared with 18 photoemission values from three groups, mostly of simple oxides on GaN. A change of insulator within one group's values was 0.63 eV off, against 1.03 eV for predicting no change, but among the metal oxides alone it was hardly better than predicting no change. Barriers for electrons failed the same check (1.6 eV off, no better than no change), and oxynitrides, the interface's own dipole and the other properties are unchecked.", "properties": {"barrier for holes": {"bar": "missed, with an error in a change of 0.63 eV, where 0.5 was allowed and predicting no change gives 1.03", "least_change_taken_as_resolved": "0.65 eV"}}, "failed": {"barrier for electrons": "an error in a change of 1.63 eV, against a bar of 0.50 and 1.60 for predicting no change"}}, "known_limit": "Against 12 measured cases on GaN and SiC, ten of this method's conduction edges were within about 0.8 eV, as often high as low. MgO's was about 3 eV too low, and that of an oxide of Al and Ti 1.5 eV too high. So a change in the barrier for electrons between insulators was no better than predicting none.", "caveats": ["By our own rule, a cell is partly crystallised if its cations' strongest Bragg peak is over half a perfect crystal's. Glassy ones have 0.15 to 0.4 of it, and some lie between.", "The hybrid's gaps of these glasses can miss those of real films by about 2 eV either way. Silica's is 9.9 eV against a measured 8.9 (Afanas'ev and Stesmans, 2000), and MgO's barriers on GaN are 2.3 eV for holes and 0.1 for electrons, against a measured 1.2 and 2.8 (Supardan and colleagues, 2019)."], "against_photoemission": "This very pair wasn't compared. In the check's La₂O₃ on GaN, the barrier for holes is 0.97 eV below one group's measured value. Nitrogen moves the valence edge, and this design may miss by another amount.", "quench_ps": 13.8, "partly_crystallised": false, "strongest_bragg_peak_of_the_cations": 0.199, "barriers_ev": {"electrons": 0.545, "holes": -0.541}, "r2scan_gap_at_one_k_point_ev": 1.524, "largest_force_left_ev_angstrom": 0.127, "structure_from_learned_potential": {"lattice_angstrom": [[9.567, 5.524, 0.0], [-9.567, 5.524, 0.0], [0.0, 0.0, 48.97]], "sites_fractional": [["Ga", 0.9994, 0.5035, 0.574], ["Ga", 0.1835, 0.8393, 0.5749], ["Ga", 0.9979, 0.9992, 0.5757], ["Ga", 0.1765, 0.3443, 0.5764], ["Ga", 0.3373, 0.6678, 0.5639], ["Ga", 0.3293, 0.1747, 0.5705], ["Ga", 0.5313, 0.5178, 0.5722], ["Ga", 0.663, 0.8432, 0.5745], ["Ga", 0.4671, 0.9815, 0.5719], ["Ga", 0.6548, 0.3187, 0.5742], ["Ga", 0.8168, 0.6573, 0.5734], ["Ga", 0.8386, 0.1711, 0.5727], ["N", 0.1668, 0.6664, 0.5592], ["N", 0.3244, 0.009, 0.5564], ["N", 0.1589, 0.1703, 0.5604], ["N", 0.3482, 0.5037, 0.5603], ["N", 0.4992, 0.837, 0.5575], ["N", 0.5031, 0.3387, 0.5594], ["N", 0.6744, 0.6867, 0.5571], ["N", 0.835, 0.0026, 0.5604], ["N", 0.6558, 0.1524, 0.5616], ["N", 0.8262, 0.4923, 0.5612], ["N", 0.0007, 0.8267, 0.5643], ["N", 0.0057, 0.3408, 0.5607], ["Ga", 0.1642, 0.6667, 0.519], ["Ga", 0.3324, 0.001, 0.5182], ["Ga", 0.1643, 0.1665, 0.5205], ["Ga", 0.3347, 0.4972, 0.5194], ["Ga", 0.5031, 0.836, 0.5182], ["Ga", 0.5008, 0.3337, 0.5196], ["Ga", 0.6675, 0.6694, 0.5187], ["Ga", 0.8338, 0.9999, 0.5206], ["Ga", 0.6654, 0.1646, 0.5207], ["Ga", 0.8321, 0.4986, 0.5206], ["Ga", 0.0003, 0.833, 0.5216], ["Ga", 0.0013, 0.3344, 0.5206], ["N", 0.0, 0.5, 0.5068], ["N", 0.1667, 0.8333, 0.5068], ["N", 0.0, 0.0, 0.5068], ["N", 0.1667, 0.3333, 0.5068], ["N", 0.3333, 0.6667, 0.5068], ["N", 0.3333, 0.1667, 0.5068], ["N", 0.5, 0.5, 0.5068], ["N", 0.6667, 0.8333, 0.5068], ["N", 0.5, 0.0, 0.5068], ["N", 0.6667, 0.3333, 0.5068], ["N", 0.8333, 0.6667, 0.5068], ["N", 0.8333, 0.1667, 0.5068], ["Ga", 0.0, 0.5, 0.4669], ["Ga", 0.1667, 0.8333, 0.4669], ["Ga", 0.0, 0.0, 0.4669], ["Ga", 0.1667, 0.3333, 0.4669], ["Ga", 0.3333, 0.6667, 0.4669], ["Ga", 0.3333, 0.1667, 0.4669], ["Ga", 0.5, 0.5, 0.4669], ["Ga", 0.6667, 0.8333, 0.4669], ["Ga", 0.5, 0.0, 0.4669], ["Ga", 0.6667, 0.3333, 0.4669], ["Ga", 0.8333, 0.6667, 0.4669], ["Ga", 0.8333, 0.1667, 0.4669], ["N", 0.1667, 0.6667, 0.4538], ["N", 0.3333, 1.0, 0.4538], ["N", 0.1667, 0.1667, 0.4538], ["N", 0.3333, 0.5, 0.4538], ["N", 0.5, 0.8333, 0.4538], ["N", 0.5, 0.3333, 0.4538], ["N", 0.6667, 0.6667, 0.4538], ["N", 0.8333, 1.0, 0.4538], ["N", 0.6667, 0.1667, 0.4538], ["N", 0.8333, 0.5, 0.4538], ["N", 0.0, 0.8333, 0.4538], ["N", 1.0, 0.3333, 0.4538], ["Ga", 0.1667, 0.6667, 0.4138], ["Ga", 0.3333, 1.0, 0.4138], ["Ga", 0.1667, 0.1667, 0.4138], ["Ga", 0.3333, 0.5, 0.4138], ["Ga", 0.5, 0.8333, 0.4138], ["Ga", 0.5, 0.3333, 0.4138], ["Ga", 0.6667, 0.6667, 0.4138], ["Ga", 0.8333, 1.0, 0.4138], ["Ga", 0.6667, 0.1667, 0.4138], ["Ga", 0.8333, 0.5, 0.4138], ["Ga", 0.0, 0.8333, 0.4138], ["Ga", 1.0, 0.3333, 0.4138], ["N", 0.0, 0.5, 0.4008], ["N", 0.1667, 0.8333, 0.4008], ["N", 0.0, 0.0, 0.4008], ["N", 0.1667, 0.3333, 0.4008], ["N", 0.3333, 0.6667, 0.4008], ["N", 0.3333, 0.1667, 0.4008], ["N", 0.5, 0.5, 0.4008], ["N", 0.6667, 0.8333, 0.4008], ["N", 0.5, 0.0, 0.4008], ["N", 0.6667, 0.3333, 0.4008], ["N", 0.8333, 0.6667, 0.4008], ["N", 0.8333, 0.1667, 0.4008], ["Ga", 0.0, 0.5, 0.3608], ["Ga", 0.1667, 0.8333, 0.3608], ["Ga", 0.0, 0.0, 0.3608], ["Ga", 0.1667, 0.3333, 0.3608], ["Ga", 0.3333, 0.6667, 0.3608], ["Ga", 0.3333, 0.1667, 0.3608], ["Ga", 0.5, 0.5, 0.3608], ["Ga", 0.6667, 0.8333, 0.3608], ["Ga", 0.5, 0.0, 0.3608], ["Ga", 0.6667, 0.3333, 0.3608], ["Ga", 0.8333, 0.6667, 0.3608], ["Ga", 0.8333, 0.1667, 0.3608], ["N", 0.1667, 0.6667, 0.3477], ["N", 0.3333, 1.0, 0.3477], ["N", 0.1667, 0.1667, 0.3477], ["N", 0.3333, 0.5, 0.3477], ["N", 0.5, 0.8333, 0.3477], ["N", 0.5, 0.3333, 0.3477], ["N", 0.6667, 0.6667, 0.3477], ["N", 0.8333, 1.0, 0.3477], ["N", 0.6667, 0.1667, 0.3477], ["N", 0.8333, 0.5, 0.3477], ["N", 0.0, 0.8333, 0.3477], ["N", 1.0, 0.3333, 0.3477], ["H", 0.3333, 1.0, 0.3269], ["H", 0.1667, 0.1667, 0.3269], ["H", 0.3333, 0.5, 0.3269], ["H", 0.5, 0.8333, 0.3269], ["H", 0.6667, 0.6667, 0.3269], ["H", 0.6667, 0.1667, 0.3269], ["H", 0.8333, 0.5, 0.3269], ["H", 0.0, 0.8333, 0.3269], ["H", 1.0, 0.3333, 0.3269], ["Ga", 0.9907, 0.4943, 0.999], ["Ga", 0.1706, 0.8328, 0.9962], ["Ga", 0.0095, 0.0052, 0.0011], ["Ga", 0.1694, 0.3334, 0.0076], ["Ga", 0.3372, 0.6742, 0.9975], ["Ga", 0.3546, 0.1646, 0.001], ["Ga", 0.4973, 0.4932, 0.0017], ["Ga", 0.6843, 0.8236, 0.9971], ["Ga", 0.5049, 0.0163, 0.9991], ["Ga", 0.6489, 0.3132, 0.9999], ["Ga", 0.8229, 0.6739, 0.9994], ["Ga", 0.8341, 0.1571, 0.9985], ["N", 0.1639, 0.6626, 0.0111], ["N", 0.3288, 0.9893, 0.0146], ["N", 0.1816, 0.1709, 0.0132], ["N", 0.3339, 0.5052, 0.0126], ["N", 0.5114, 0.8408, 0.0083], ["N", 0.5008, 0.3341, 0.0159], ["N", 0.6565, 0.6581, 0.0158], ["N", 0.8379, 0.9957, 0.013], ["N", 0.6782, 0.1666, 0.0144], ["N", 0.8215, 0.4967, 0.0101], ["N", 0.0022, 0.8309, 0.0118], ["N", 0.9987, 0.3293, 0.0124], ["Ga", 0.1666, 0.6671, 0.0518], ["Ga", 0.3322, 0.9976, 0.0535], ["Ga", 0.1688, 0.1653, 0.0539], ["Ga", 0.3358, 0.5032, 0.0537], ["Ga", 0.5029, 0.8353, 0.0512], ["Ga", 0.5004, 0.3336, 0.0545], ["Ga", 0.6661, 0.6664, 0.0542], ["Ga", 0.8329, 0.9991, 0.0528], ["Ga", 0.668, 0.1665, 0.0535], ["Ga", 0.8304, 0.4996, 0.0519], ["Ga", 0.0011, 0.8323, 0.0523], ["Ga", 0.9972, 0.3326, 0.0534], ["N", 0.0, 0.5, 0.0661], ["N", 0.1667, 0.8333, 0.0661], ["N", 0.0, 0.0, 0.0661], ["N", 0.1667, 0.3333, 0.0661], ["N", 0.3333, 0.6667, 0.0661], ["N", 0.3333, 0.1667, 0.0661], ["N", 0.5, 0.5, 0.0661], ["N", 0.6667, 0.8333, 0.0661], ["N", 0.5, 0.0, 0.0661], ["N", 0.6667, 0.3333, 0.0661], ["N", 0.8333, 0.6667, 0.0661], ["N", 0.8333, 0.1667, 0.0661], ["Ga", 0.0, 0.5, 0.1061], ["Ga", 0.1667, 0.8333, 0.1061], ["Ga", 0.0, 0.0, 0.1061], ["Ga", 0.1667, 0.3333, 0.1061], ["Ga", 0.3333, 0.6667, 0.1061], ["Ga", 0.3333, 0.1667, 0.1061], ["Ga", 0.5, 0.5, 0.1061], ["Ga", 0.6667, 0.8333, 0.1061], ["Ga", 0.5, 0.0, 0.1061], ["Ga", 0.6667, 0.3333, 0.1061], ["Ga", 0.8333, 0.6667, 0.1061], ["Ga", 0.8333, 0.1667, 0.1061], ["N", 0.1667, 0.6667, 0.1191], ["N", 0.3333, 1.0, 0.1191], ["N", 0.1667, 0.1667, 0.1191], ["N", 0.3333, 0.5, 0.1191], ["N", 0.5, 0.8333, 0.1191], ["N", 0.5, 0.3333, 0.1191], ["N", 0.6667, 0.6667, 0.1191], ["N", 0.8333, 1.0, 0.1191], ["N", 0.6667, 0.1667, 0.1191], ["N", 0.8333, 0.5, 0.1191], ["N", 0.0, 0.8333, 0.1191], ["N", 1.0, 0.3333, 0.1191], ["Ga", 0.1667, 0.6667, 0.1591], ["Ga", 0.3333, 1.0, 0.1591], ["Ga", 0.1667, 0.1667, 0.1591], ["Ga", 0.3333, 0.5, 0.1591], ["Ga", 0.5, 0.8333, 0.1591], ["Ga", 0.5, 0.3333, 0.1591], ["Ga", 0.6667, 0.6667, 0.1591], ["Ga", 0.8333, 1.0, 0.1591], ["Ga", 0.6667, 0.1667, 0.1591], ["Ga", 0.8333, 0.5, 0.1591], ["Ga", 0.0, 0.8333, 0.1591], ["Ga", 1.0, 0.3333, 0.1591], ["N", 0.0, 0.5, 0.1722], ["N", 0.1667, 0.8333, 0.1722], ["N", 0.0, 0.0, 0.1722], ["N", 0.1667, 0.3333, 0.1722], ["N", 0.3333, 0.6667, 0.1722], ["N", 0.3333, 0.1667, 0.1722], ["N", 0.5, 0.5, 0.1722], ["N", 0.6667, 0.8333, 0.1722], ["N", 0.5, 0.0, 0.1722], ["N", 0.6667, 0.3333, 0.1722], ["N", 0.8333, 0.6667, 0.1722], ["N", 0.8333, 0.1667, 0.1722], ["Ga", 0.0, 0.5, 0.2121], ["Ga", 0.1667, 0.8333, 0.2121], ["Ga", 0.0, 0.0, 0.2121], ["Ga", 0.1667, 0.3333, 0.2121], ["Ga", 0.3333, 0.6667, 0.2121], ["Ga", 0.3333, 0.1667, 0.2121], ["Ga", 0.5, 0.5, 0.2121], ["Ga", 0.6667, 0.8333, 0.2121], ["Ga", 0.5, 0.0, 0.2121], ["Ga", 0.6667, 0.3333, 0.2121], ["Ga", 0.8333, 0.6667, 0.2121], ["Ga", 0.8333, 0.1667, 0.2121], ["N", 0.1667, 0.6667, 0.2252], ["N", 0.3333, 1.0, 0.2252], ["N", 0.1667, 0.1667, 0.2252], ["N", 0.3333, 0.5, 0.2252], ["N", 0.5, 0.8333, 0.2252], ["N", 0.5, 0.3333, 0.2252], ["N", 0.6667, 0.6667, 0.2252], ["N", 0.8333, 1.0, 0.2252], ["N", 0.6667, 0.1667, 0.2252], ["N", 0.8333, 0.5, 0.2252], ["N", 0.0, 0.8333, 0.2252], ["N", 1.0, 0.3333, 0.2252], ["H", 0.3333, 1.0, 0.246], ["H", 0.1667, 0.1667, 0.246], ["H", 0.3333, 0.5, 0.246], ["H", 0.5, 0.8333, 0.246], ["H", 0.6667, 0.6667, 0.246], ["H", 0.6667, 0.1667, 0.246], ["H", 0.8333, 0.5, 0.246], ["H", 0.0, 0.8333, 0.246], ["H", 1.0, 0.3333, 0.246], ["La", 0.6234, 0.0511, 0.6267], ["O", 0.8041, 0.1101, 0.9064], ["O", 0.0463, 0.0458, 0.965], ["N", 0.0521, 0.2344, 0.6783], ["N", 0.1655, 0.0053, 0.7923], ["N", 0.352, 0.8562, 0.8321], ["N", 0.5425, 0.3173, 0.7863], ["Y", 0.5394, 0.5483, 0.6967], ["Y", 0.4164, 0.395, 0.6309], ["La", 0.2083, 0.2134, 0.7592], ["La", 0.7485, 0.4014, 0.8161], ["N", 0.7074, 0.4686, 0.6696], ["Y", 0.7929, 0.4745, 0.6281], ["N", 0.0659, 0.2119, 0.861], ["N", 0.2122, 0.387, 0.6142], ["N", 0.9906, 0.199, 0.7472], ["O", 0.0107, 0.5476, 0.6112], ["Y", 0.839, 0.5183, 0.708], ["O", 0.5423, 0.7072, 0.7905], ["La", 0.8018, 0.2974, 0.9314], ["Y", 0.1215, 0.4492, 0.8788], ["O", 0.6287, 0.193, 0.8431], ["O", 0.9922, 0.4405, 0.7183], ["N", 0.2192, 0.6737, 0.6711], ["La", 0.2117, 0.4882, 0.6961], ["O", 0.2228, 0.1179, 0.9177], ["O", 0.0295, 0.8133, 0.8495], ["La", 0.4002, 0.7567, 0.76], ["O", 0.8504, 0.186, 0.6106], ["N", 0.7696, 0.7562, 0.9658], ["Y", 0.1196, 0.7101, 0.8204], ["O", 0.436, 0.0282, 0.8976], ["O", 0.4071, 0.5347, 0.6613], ["Y", 0.6708, 0.5421, 0.9388], ["O", 0.8287, 0.1391, 0.961], ["O", 0.4268, 0.0008, 0.6643], ["O", 0.1359, 0.0218, 0.7263], ["Y", 0.3557, 0.0524, 0.9372], ["Y", 0.8744, 0.2099, 0.7064], ["La", 0.7682, 0.7901, 0.6352], ["O", 0.6959, 0.786, 0.6809], ["O", 0.9029, 0.6357, 0.9241], ["Y", 0.7922, 0.0447, 0.7695], ["O", 0.6284, 0.3471, 0.9166], ["La", 0.9362, 0.889, 0.8132], ["O", 0.6405, 0.2765, 0.6125], ["O", 0.0011, 0.7378, 0.7137], ["O", 0.9222, 0.9285, 0.9091], ["O", 0.334, 0.6678, 0.9592], ["La", 0.5745, 0.1756, 0.7558], ["Y", 0.0266, 0.2006, 0.6325], ["O", 0.7147, 0.9934, 0.7247], ["Y", 0.555, 0.6207, 0.8694], ["La", 0.8165, 0.1369, 0.8604], ["O", 0.1636, 0.6697, 0.8919], ["La", 0.8716, 0.8749, 0.7163], ["O", 0.6881, 0.2847, 0.7162], ["Y", 0.5623, 0.8625, 0.8208], ["N", 0.5682, 0.6298, 0.9136], ["O", 0.7914, 0.262, 0.779], ["La", 0.2692, 0.3436, 0.8307], ["O", 0.8455, 0.8672, 0.7627], ["N", 0.3357, 0.5313, 0.8578], ["La", 0.9037, 0.5944, 0.8782], ["O", 0.3739, 0.8997, 0.7251], ["Y", 0.381, 0.829, 0.8757], ["N", 0.5038, 0.1644, 0.9732], ["Y", 0.5402, 0.2534, 0.8773], ["O", 0.7101, 0.1278, 0.6706], ["N", 0.1467, 0.4185, 0.9228], ["O", 0.6648, 0.4838, 0.8574], ["Y", 0.133, 0.6326, 0.9381], ["O", 0.7137, 0.609, 0.7268], ["La", 0.3908, 0.0775, 0.8161], ["N", 0.3318, 0.8853, 0.604], ["O", 0.9619, 0.4724, 0.9618], ["O", 0.9829, 0.9939, 0.6139], ["O", 0.5495, 0.9775, 0.7807], ["N", 0.6742, 0.5685, 0.6058], ["Y", 0.5771, 0.2329, 0.6775], ["N", 0.8885, 0.6669, 0.7935], ["La", 0.0813, 0.8221, 0.7591], ["Y", 0.2063, 0.8453, 0.6927], ["O", 0.479, 0.4555, 0.9645], ["O", 0.3845, 0.235, 0.6618], ["O", 0.1737, 0.681, 0.776], ["O", 0.7945, 0.0024, 0.8144], ["O", 0.4399, 0.6625, 0.7187], ["La", 0.1254, 0.0388, 0.8764], ["N", 0.6333, 0.8521, 0.6126], ["O", 0.1325, 0.9612, 0.6672], ["O", 0.9901, 0.5058, 0.8352], ["O", 0.2056, 0.3842, 0.7869], ["N", 0.6057, 0.8525, 0.8673], ["La", 0.6654, 0.6036, 0.773], ["O", 0.3454, 0.1871, 0.8527], ["N", 0.1863, 0.8484, 0.9568], ["O", 0.332, 0.194, 0.6075], ["La", 0.0315, 0.1752, 0.9307], ["Y", 0.3653, 0.5186, 0.9372], ["La", 0.5359, 0.8797, 0.6929], ["O", 0.3435, 0.3552, 0.7158], ["La", 0.2493, 0.6343, 0.6282], ["O", 0.8847, 0.3758, 0.8858], ["Y", 0.204, 0.166, 0.6907], ["La", 0.6988, 0.8798, 0.921], ["Y", 0.2851, 0.026, 0.635], ["Y", 0.9854, 0.8473, 0.9445], ["La", 0.0254, 0.408, 0.7684]]}, "structure_after_r2scan": {"lattice_angstrom": [[9.567, 5.524, 0.0], [-9.567, 5.524, 0.0], [0.0, 0.0, 48.97]], "sites_fractional": [["Ga", 0.9995, 0.5033, 0.5743], ["Ga", 0.1833, 0.8384, 0.5748], ["Ga", 0.9971, 0.9981, 0.5757], ["Ga", 0.1759, 0.3432, 0.5767], ["Ga", 0.3367, 0.6674, 0.5647], ["Ga", 0.3285, 0.1736, 0.5709], ["Ga", 0.5299, 0.5163, 0.5726], ["Ga", 0.6621, 0.8421, 0.5749], ["Ga", 0.4662, 0.9808, 0.5719], ["Ga", 0.6542, 0.3172, 0.5742], ["Ga", 0.8158, 0.6562, 0.5736], ["Ga", 0.838, 0.1704, 0.573], ["N", 0.1664, 0.6656, 0.5591], ["N", 0.3241, 0.0089, 0.5565], ["N", 0.1585, 0.1691, 0.5604], ["N", 0.3474, 0.5034, 0.5605], ["N", 0.4985, 0.8364, 0.5577], ["N", 0.5025, 0.3377, 0.5595], ["N", 0.6734, 0.6855, 0.5573], ["N", 0.8343, 0.0019, 0.5604], ["N", 0.6557, 0.1518, 0.5615], ["N", 0.8255, 0.4915, 0.5613], ["N", 0.0, 0.826, 0.5642], ["N", 0.0051, 0.3403, 0.5608], ["Ga", 0.1643, 0.6665, 0.5192], ["Ga", 0.3324, 0.0012, 0.5184], ["Ga", 0.1643, 0.1665, 0.5207], ["Ga", 0.3348, 0.4975, 0.5197], ["Ga", 0.5028, 0.8357, 0.5185], ["Ga", 0.5007, 0.3336, 0.5198], ["Ga", 0.6675, 0.6696, 0.5189], ["Ga", 0.8337, 0.9998, 0.5208], ["Ga", 0.6652, 0.1644, 0.5209], ["Ga", 0.832, 0.4985, 0.5208], ["Ga", 0.0002, 0.8328, 0.5218], ["Ga", 0.0013, 0.3344, 0.5209], ["N", 0.0, 0.5, 0.5068], ["N", 0.1667, 0.8333, 0.5068], ["N", 0.0, 0.0, 0.5068], ["N", 0.1667, 0.3333, 0.5068], ["N", 0.3333, 0.6667, 0.5068], ["N", 0.3333, 0.1667, 0.5068], ["N", 0.5, 0.5, 0.5068], ["N", 0.6667, 0.8333, 0.5068], ["N", 0.5, 0.0, 0.5068], ["N", 0.6667, 0.3333, 0.5068], ["N", 0.8333, 0.6667, 0.5068], ["N", 0.8333, 0.1667, 0.5068], ["Ga", 0.0, 0.5, 0.4669], ["Ga", 0.1667, 0.8333, 0.4669], ["Ga", 0.0, 0.0, 0.4669], ["Ga", 0.1667, 0.3333, 0.4669], ["Ga", 0.3333, 0.6667, 0.4669], ["Ga", 0.3333, 0.1667, 0.4669], ["Ga", 0.5, 0.5, 0.4669], ["Ga", 0.6667, 0.8333, 0.4669], ["Ga", 0.5, 0.0, 0.4669], ["Ga", 0.6667, 0.3333, 0.4669], ["Ga", 0.8333, 0.6667, 0.4669], ["Ga", 0.8333, 0.1667, 0.4669], ["N", 0.1667, 0.6667, 0.4538], ["N", 0.3333, 1.0, 0.4538], ["N", 0.1667, 0.1667, 0.4538], ["N", 0.3333, 0.5, 0.4538], ["N", 0.5, 0.8333, 0.4538], ["N", 0.5, 0.3333, 0.4538], ["N", 0.6667, 0.6667, 0.4538], ["N", 0.8333, 1.0, 0.4538], ["N", 0.6667, 0.1667, 0.4538], ["N", 0.8333, 0.5, 0.4538], ["N", 0.0, 0.8333, 0.4538], ["N", 1.0, 0.3333, 0.4538], ["Ga", 0.1667, 0.6667, 0.4138], ["Ga", 0.3333, 1.0, 0.4138], ["Ga", 0.1667, 0.1667, 0.4138], ["Ga", 0.3333, 0.5, 0.4138], ["Ga", 0.5, 0.8333, 0.4138], ["Ga", 0.5, 0.3333, 0.4138], ["Ga", 0.6667, 0.6667, 0.4138], ["Ga", 0.8333, 1.0, 0.4138], ["Ga", 0.6667, 0.1667, 0.4138], ["Ga", 0.8333, 0.5, 0.4138], ["Ga", 0.0, 0.8333, 0.4138], ["Ga", 1.0, 0.3333, 0.4138], ["N", 0.0, 0.5, 0.4008], ["N", 0.1667, 0.8333, 0.4008], ["N", 0.0, 0.0, 0.4008], ["N", 0.1667, 0.3333, 0.4008], ["N", 0.3333, 0.6667, 0.4008], ["N", 0.3333, 0.1667, 0.4008], ["N", 0.5, 0.5, 0.4008], ["N", 0.6667, 0.8333, 0.4008], ["N", 0.5, 0.0, 0.4008], ["N", 0.6667, 0.3333, 0.4008], ["N", 0.8333, 0.6667, 0.4008], ["N", 0.8333, 0.1667, 0.4008], ["Ga", 0.0, 0.5, 0.3608], ["Ga", 0.1667, 0.8333, 0.3608], ["Ga", 0.0, 0.0, 0.3608], ["Ga", 0.1667, 0.3333, 0.3608], ["Ga", 0.3333, 0.6667, 0.3608], ["Ga", 0.3333, 0.1667, 0.3608], ["Ga", 0.5, 0.5, 0.3608], ["Ga", 0.6667, 0.8333, 0.3608], ["Ga", 0.5, 0.0, 0.3608], ["Ga", 0.6667, 0.3333, 0.3608], ["Ga", 0.8333, 0.6667, 0.3608], ["Ga", 0.8333, 0.1667, 0.3608], ["N", 0.1667, 0.6667, 0.3477], ["N", 0.3333, 1.0, 0.3477], ["N", 0.1667, 0.1667, 0.3477], ["N", 0.3333, 0.5, 0.3477], ["N", 0.5, 0.8333, 0.3477], ["N", 0.5, 0.3333, 0.3477], ["N", 0.6667, 0.6667, 0.3477], ["N", 0.8333, 1.0, 0.3477], ["N", 0.6667, 0.1667, 0.3477], ["N", 0.8333, 0.5, 0.3477], ["N", 0.0, 0.8333, 0.3477], ["N", 1.0, 0.3333, 0.3477], ["H", 0.3333, 1.0, 0.3269], ["H", 0.1667, 0.1667, 0.3269], ["H", 0.3333, 0.5, 0.3269], ["H", 0.5, 0.8333, 0.3269], ["H", 0.6667, 0.6667, 0.3269], ["H", 0.6667, 0.1667, 0.3269], ["H", 0.8333, 0.5, 0.3269], ["H", 0.0, 0.8333, 0.3269], ["H", 1.0, 0.3333, 0.3269], ["Ga", 0.9909, 0.4952, 0.9994], ["Ga", 0.1718, 0.8348, 0.996], ["Ga", 0.0082, 0.0051, 0.0009], ["Ga", 0.169, 0.3332, 0.0072], ["Ga", 0.3367, 0.6733, 0.9974], ["Ga", 0.3541, 0.1647, 0.0008], ["Ga", 0.4967, 0.4943, 0.0015], ["Ga", 0.6854, 0.8237, 0.9969], ["Ga", 0.5045, 0.0171, 0.9991], ["Ga", 0.6485, 0.3132, 0.0001], ["Ga", 0.823, 0.6739, 0.9993], ["Ga", 0.833, 0.1579, 0.9986], ["N", 0.1648, 0.6636, 0.0112], ["N", 0.3295, 0.9903, 0.0149], ["N", 0.1811, 0.1707, 0.0133], ["N", 0.3334, 0.5053, 0.0128], ["N", 0.5112, 0.8409, 0.0082], ["N", 0.5001, 0.335, 0.0159], ["N", 0.6562, 0.6584, 0.0159], ["N", 0.8374, 0.9961, 0.0131], ["N", 0.6772, 0.1668, 0.0148], ["N", 0.8214, 0.4972, 0.0107], ["N", 0.0024, 0.832, 0.012], ["N", 0.9987, 0.3297, 0.0127], ["Ga", 0.1669, 0.6675, 0.0516], ["Ga", 0.3322, 0.9977, 0.0535], ["Ga", 0.169, 0.1653, 0.0536], ["Ga", 0.3355, 0.5032, 0.0534], ["Ga", 0.5031, 0.8356, 0.0507], ["Ga", 0.5003, 0.3337, 0.0543], ["Ga", 0.6659, 0.6664, 0.0541], ["Ga", 0.8328, 0.999, 0.0525], ["Ga", 0.6679, 0.1665, 0.0535], ["Ga", 0.8301, 0.4998, 0.0517], ["Ga", 0.0012, 0.8324, 0.052], ["Ga", 0.9973, 0.3326, 0.0532], ["N", 0.0, 0.5, 0.0661], ["N", 0.1667, 0.8333, 0.0661], ["N", 0.0, 0.0, 0.0661], ["N", 0.1667, 0.3333, 0.0661], ["N", 0.3333, 0.6667, 0.0661], ["N", 0.3333, 0.1667, 0.0661], ["N", 0.5, 0.5, 0.0661], ["N", 0.6667, 0.8333, 0.0661], ["N", 0.5, 0.0, 0.0661], ["N", 0.6667, 0.3333, 0.0661], ["N", 0.8333, 0.6667, 0.0661], ["N", 0.8333, 0.1667, 0.0661], ["Ga", 0.0, 0.5, 0.1061], ["Ga", 0.1667, 0.8333, 0.1061], ["Ga", 0.0, 0.0, 0.1061], ["Ga", 0.1667, 0.3333, 0.1061], ["Ga", 0.3333, 0.6667, 0.1061], ["Ga", 0.3333, 0.1667, 0.1061], ["Ga", 0.5, 0.5, 0.1061], ["Ga", 0.6667, 0.8333, 0.1061], ["Ga", 0.5, 0.0, 0.1061], ["Ga", 0.6667, 0.3333, 0.1061], ["Ga", 0.8333, 0.6667, 0.1061], ["Ga", 0.8333, 0.1667, 0.1061], ["N", 0.1667, 0.6667, 0.1191], ["N", 0.3333, 1.0, 0.1191], ["N", 0.1667, 0.1667, 0.1191], ["N", 0.3333, 0.5, 0.1191], ["N", 0.5, 0.8333, 0.1191], ["N", 0.5, 0.3333, 0.1191], ["N", 0.6667, 0.6667, 0.1191], ["N", 0.8333, 1.0, 0.1191], ["N", 0.6667, 0.1667, 0.1191], ["N", 0.8333, 0.5, 0.1191], ["N", 0.0, 0.8333, 0.1191], ["N", 1.0, 0.3333, 0.1191], ["Ga", 0.1667, 0.6667, 0.1591], ["Ga", 0.3333, 1.0, 0.1591], ["Ga", 0.1667, 0.1667, 0.1591], ["Ga", 0.3333, 0.5, 0.1591], ["Ga", 0.5, 0.8333, 0.1591], ["Ga", 0.5, 0.3333, 0.1591], ["Ga", 0.6667, 0.6667, 0.1591], ["Ga", 0.8333, 1.0, 0.1591], ["Ga", 0.6667, 0.1667, 0.1591], ["Ga", 0.8333, 0.5, 0.1591], ["Ga", 0.0, 0.8333, 0.1591], ["Ga", 1.0, 0.3333, 0.1591], ["N", 0.0, 0.5, 0.1722], ["N", 0.1667, 0.8333, 0.1722], ["N", 0.0, 0.0, 0.1722], ["N", 0.1667, 0.3333, 0.1722], ["N", 0.3333, 0.6667, 0.1722], ["N", 0.3333, 0.1667, 0.1722], ["N", 0.5, 0.5, 0.1722], ["N", 0.6667, 0.8333, 0.1722], ["N", 0.5, 0.0, 0.1722], ["N", 0.6667, 0.3333, 0.1722], ["N", 0.8333, 0.6667, 0.1722], ["N", 0.8333, 0.1667, 0.1722], ["Ga", 0.0, 0.5, 0.2121], ["Ga", 0.1667, 0.8333, 0.2121], ["Ga", 0.0, 0.0, 0.2121], ["Ga", 0.1667, 0.3333, 0.2121], ["Ga", 0.3333, 0.6667, 0.2121], ["Ga", 0.3333, 0.1667, 0.2121], ["Ga", 0.5, 0.5, 0.2121], ["Ga", 0.6667, 0.8333, 0.2121], ["Ga", 0.5, 0.0, 0.2121], ["Ga", 0.6667, 0.3333, 0.2121], ["Ga", 0.8333, 0.6667, 0.2121], ["Ga", 0.8333, 0.1667, 0.2121], ["N", 0.1667, 0.6667, 0.2252], ["N", 0.3333, 1.0, 0.2252], ["N", 0.1667, 0.1667, 0.2252], ["N", 0.3333, 0.5, 0.2252], ["N", 0.5, 0.8333, 0.2252], ["N", 0.5, 0.3333, 0.2252], ["N", 0.6667, 0.6667, 0.2252], ["N", 0.8333, 1.0, 0.2252], ["N", 0.6667, 0.1667, 0.2252], ["N", 0.8333, 0.5, 0.2252], ["N", 0.0, 0.8333, 0.2252], ["N", 1.0, 0.3333, 0.2252], ["H", 0.3333, 1.0, 0.246], ["H", 0.1667, 0.1667, 0.246], ["H", 0.3333, 0.5, 0.246], ["H", 0.5, 0.8333, 0.246], ["H", 0.6667, 0.6667, 0.246], ["H", 0.6667, 0.1667, 0.246], ["H", 0.8333, 0.5, 0.246], ["H", 0.0, 0.8333, 0.246], ["H", 1.0, 0.3333, 0.246], ["La", 0.6223, 0.0501, 0.627], ["O", 0.8058, 0.1137, 0.9065], ["O", 0.041, 0.0469, 0.9649], ["N", 0.0524, 0.2337, 0.6782], ["N", 0.163, 0.9981, 0.7931], ["N", 0.3539, 0.8632, 0.833], ["N", 0.5561, 0.3297, 0.7869], ["Y", 0.5361, 0.5434, 0.6975], ["Y", 0.417, 0.392, 0.6313], ["La", 0.1989, 0.2051, 0.759], ["La", 0.7587, 0.4053, 0.8169], ["N", 0.7097, 0.4638, 0.6696], ["Y", 0.7928, 0.4736, 0.628], ["N", 0.0662, 0.2151, 0.8615], ["N", 0.2126, 0.3843, 0.6145], ["N", 0.9875, 0.1966, 0.7472], ["O", 0.0099, 0.5474, 0.6113], ["Y", 0.8391, 0.5149, 0.708], ["O", 0.5468, 0.7111, 0.7917], ["La", 0.8031, 0.3032, 0.9311], ["Y", 0.1166, 0.4546, 0.8781], ["O", 0.6302, 0.1944, 0.8433], ["O", 0.9915, 0.4378, 0.7184], ["N", 0.2178, 0.6707, 0.6713], ["La", 0.21, 0.4839, 0.6964], ["O", 0.2198, 0.1191, 0.9182], ["O", 0.0304, 0.817, 0.8504], ["La", 0.4005, 0.7551, 0.7601], ["O", 0.85, 0.1841, 0.6107], ["N", 0.7724, 0.7548, 0.9665], ["Y", 0.1231, 0.7174, 0.8205], ["O", 0.435, 0.0299, 0.8975], ["O", 0.4059, 0.5296, 0.6618], ["Y", 0.6689, 0.5429, 0.9386], ["O", 0.8253, 0.1439, 0.9614], ["O", 0.4252, 0.9984, 0.6644], ["O", 0.1372, 0.0192, 0.7259], ["Y", 0.3604, 0.0616, 0.9367], ["Y", 0.8731, 0.2069, 0.7067], ["La", 0.766, 0.7875, 0.6355], ["O", 0.6928, 0.7812, 0.681], ["O", 0.9017, 0.6343, 0.9248], ["Y", 0.7893, 0.0397, 0.7695], ["O", 0.6162, 0.3399, 0.9185], ["La", 0.933, 0.8869, 0.8137], ["O", 0.6403, 0.2754, 0.6124], ["O", 0.9991, 0.734, 0.7136], ["O", 0.9226, 0.9269, 0.9081], ["O", 0.3317, 0.6633, 0.9593], ["La", 0.5799, 0.1828, 0.7571], ["Y", 0.0258, 0.1976, 0.6326], ["O", 0.7128, 0.9875, 0.725], ["Y", 0.5565, 0.624, 0.8689], ["La", 0.8144, 0.1349, 0.8601], ["O", 0.1638, 0.6744, 0.8926], ["La", 0.869, 0.8695, 0.7164], ["O", 0.6888, 0.281, 0.7162], ["Y", 0.5619, 0.8672, 0.821], ["N", 0.5693, 0.6299, 0.9132], ["O", 0.794, 0.2641, 0.78], ["La", 0.267, 0.3485, 0.8315], ["O", 0.8488, 0.867, 0.7628], ["N", 0.335, 0.533, 0.8599], ["La", 0.9068, 0.6046, 0.8783], ["O", 0.37, 0.8909, 0.7248], ["Y", 0.3811, 0.8304, 0.876], ["N", 0.5037, 0.165, 0.9738], ["Y", 0.5471, 0.261, 0.8772], ["O", 0.7079, 0.1221, 0.6709], ["N", 0.1388, 0.4213, 0.9229], ["O", 0.6675, 0.4894, 0.8588], ["Y", 0.1311, 0.6331, 0.938], ["O", 0.7119, 0.603, 0.727], ["La", 0.393, 0.0817, 0.8165], ["N", 0.3311, 0.8836, 0.6039], ["O", 0.9601, 0.4769, 0.9628], ["O", 0.9825, 0.991, 0.6138], ["O", 0.5499, 0.9769, 0.7808], ["N", 0.6716, 0.5663, 0.606], ["Y", 0.5771, 0.2292, 0.6777], ["N", 0.8899, 0.6647, 0.7949], ["La", 0.0775, 0.8161, 0.7594], ["Y", 0.2041, 0.8422, 0.6927], ["O", 0.4751, 0.4597, 0.9644], ["O", 0.3843, 0.2327, 0.6621], ["O", 0.1751, 0.6787, 0.7764], ["O", 0.7939, 0.0023, 0.8147], ["O", 0.4392, 0.6566, 0.7193], ["La", 0.1308, 0.044, 0.8759], ["N", 0.6306, 0.8496, 0.613], ["O", 0.1303, 0.9575, 0.6669], ["O", 0.0015, 0.5147, 0.8371], ["O", 0.2043, 0.3807, 0.7868], ["N", 0.607, 0.8552, 0.8682], ["La", 0.6634, 0.5998, 0.7736], ["O", 0.3518, 0.1965, 0.8529], ["N", 0.1897, 0.8539, 0.9571], ["O", 0.3321, 0.1909, 0.6079], ["La", 0.0296, 0.1775, 0.9297], ["Y", 0.3623, 0.5177, 0.9354], ["La", 0.5344, 0.876, 0.6932], ["O", 0.34, 0.3495, 0.7159], ["La", 0.2533, 0.6337, 0.629], ["O", 0.874, 0.3767, 0.8856], ["Y", 0.2021, 0.1619, 0.6904], ["La", 0.6979, 0.8816, 0.9192], ["Y", 0.2841, 0.0223, 0.6352], ["Y", 0.9874, 0.8508, 0.9436], ["La", 0.0269, 0.4074, 0.7684]]}, "definitions": "The barrier for holes is the channel's valence edge less the insulator's, and that for electrons is the insulator's conduction edge less the channel's. By our own rule, the glass's valence edge passes over one filled level for every 20 anions, which in oxides usually puts it 0.2 to 0.7 eV under the highest, and with nitrogen can put it further. Its conduction edge passes over up to as many empty levels that are spread over fewer than ten atoms.", "run_times": ["r²SCAN and HSE06 on the channel's crystal (4 atoms): 11 s on 16 vCPUs (Intel Xeon).", "melt, quench and vibrations of the glass with PET-MAD, 6 runs (97 atoms): 1,298 to 1,517 s each on 4 vCPUs (AMD EPYC).", "r²SCAN relaxation of the glass in the DFT code, 6 runs (97 atoms): 218 to 1,048 s each on 16 vCPUs (AMD EPYC, Intel Xeon).", "levels of the glass in the DFT code, once with HSE06 and twice with dielectric-dependent PBE0, 6 runs (97 atoms): 359 to 1,038 s each on 16 vCPUs (Intel Xeon).", "melt and quench of the insulator on the channel with PET-MAD, 10 runs (277 atoms): 1,206 to 1,757 s each on 16 vCPUs (AMD EPYC).", "r²SCAN relaxation of the stack in the DFT code, 10 runs (367 atoms): 575 to 2,028 s each on 16 vCPUs (AMD EPYC, Intel Xeon)."]}